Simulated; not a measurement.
{"formula": "Sr3SeO6", "space_group": "Cc", "property": "spin–orbit splittings at the band edges", "method": {"name": "r²SCAN with spin–orbit coupling", "program": "dft", "known_error": "In our tests on 11 semiconductors with no atom heavier than tellurium, r²SCAN's split-off energies were typically 5% under the measured ones (in Carrier and Wei, arXiv:cond-mat/0403409), while its gaps are usually too narrow, and its spin splittings have had only one test against measurement (Sakano et al., arXiv:1205.3005)."}, "notes": ["The bands, and so the gap, were made self-consistent with spin–orbit coupling, with no atom moved.", "The remaining notes are on the crystal's structure and ground state.", "The gap in r²SCAN is typically 20 to 30% too narrow, by our tests."], "caution": "The crystal's structure or ground state is in some doubt; see the notes after the results.", "structure": {"cell": {"a": 9.879, "b": 17.402, "c": 9.89, "beta": 108.12}, "sites": [["Sr", "4a", 0, 0.0698, 0], ["Sr", "4a", 0.0479, 0.2434, 0.5323], ["Sr", "4a", 0.0541, 0.3933, 0.0281], ["Sr", "4a", 0.1051, 0.4314, 0.402], ["Sr", "4a", 0.1818, 0.0816, 0.3633], ["Sr", "4a", 0.1906, 0.2227, 0.9355], ["Sr", "4a", 0.2607, 0.0902, 0.7273], ["Sr", "4a", 0.2868, 0.4046, 0.7807], ["Sr", "4a", 0.2916, 0.2664, 0.2978], ["Se", "4a", 0.4002, 0.2534, 0.6451], ["Se", "4a", 0.4029, 0.416, 0.1432], ["Se", "4a", 0.4043, 0.0831, 0.1515], ["O", "4a", 0.0029, 0.1796, 0.2674], ["O", "4a", 0.0043, 0.2397, 0.0287], ["O", "4a", 0.0105, 0.3252, 0.2409], ["O", "4a", 0.0159, 0.087, 0.5285], ["O", "4a", 0.0265, 0.3445, 0.7601], ["O", "4a", 0.0289, 0.1447, 0.7691], ["O", "4a", 0.053, 0.4752, 0.6445], ["O", "4a", 0.2521, 0.1408, 0.1592], ["O", "4a", 0.2739, 0.0131, 0.0503], ["O", "4a", 0.2802, 0.2443, 0.7457], ["O", "4a", 0.2798, 0.4747, 0.012], ["O", "4a", 0.2824, 0.3312, 0.54], ["O", "4a", 0.2906, 0.1816, 0.5211], ["O", "4a", 0.2917, 0.4155, 0.2577], ["O", "4a", 0.3106, 0.3305, 0.0547], ["O", "4a", 0.4039, 0.0318, 0.3152], ["O", "4a", 0.404, 0.1324, 0.988], ["O", "4a", 0.4952, 0.4996, 0.2321]], "relaxed_in": "r²SCAN", "starting_structure": "a guess, made by putting other elements into another crystal's structure, and relaxing or resizing it with learned potentials"}, "values": {"r²SCAN_gap_without_the_coupling_eV": 3.24, "r²SCAN_gap_with_the_coupling_eV": 3.24, "valence_top_at": "Γ", "conduction_bottom_at": "Γ", "valence_spin_splitting_meV": 0, "valence_spin_splitting_coefficient_α_eV_Å": "under 0.05", "conduction_spin_splitting_meV": 0, "conduction_spin_splitting_coefficient_α_eV_Å": "under 0.05"}, "ground_state": {"method": "r²SCAN", "program": "dft", "energy_above_hull_meV_per_atom": 0, "magnetic_order": "none"}, "notes_on_the_results": {"notes": ["Without the coupling, neither edge is a threefold level that lies clear of the other bands, so no split-off energy is given.", "Spins at the valence edge: the band's two branches lie within 1 meV of each other. Near Γ they have no splitting that is linear in k, or one with a coefficient under 0.05 eV Å.", "Spins at the conduction edge: the band's two branches lie within 1 meV of each other. Near Γ they have no splitting that is linear in k, or one with a coefficient under 0.05 eV Å. The fit gives about 0.008, which is too small to be resolved here.", "The remaining notes are on the crystal's structure and ground state.", "Learned potentials relaxed some other structures of this formula and put them higher, and DFT didn't calculate them, so one may still be lower."]}, "run_times": {"this_property": ["r²SCAN+SOC single point with band energies (60 atoms, 18 k-points, with a search for the band edges over many further k-points): 5.4 min on 16 vCPUs (AMD EPYC)."]}}